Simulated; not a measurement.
{"formula": "SrTeO4", "space_group": "C2/c", "property": "effective masses", "method": {"name": "r²SCAN without spin–orbit coupling or phonons, as the bare bands' conductivity masses, averaged over each edge's carriers at 300 K", "program": "The DFT code and BoltzTraP2 26.3.1", "known_error": "We have no test on bands as narrow as its holes', whose masses depend strongly on the functional, and whose real carriers often hop as small polarons, while in our tests the electrons' masses of 12 semiconductors were 8% off HSE06's."}, "notes": ["A carrier's mass is the harmonic mean over directions.", "The distance to the next band is the least at one k-point, among the states within 0.1 eV of the edge.", "Coordinates of k are in the reciprocal axes of the conventional cell.", "The remaining notes are on the crystal's structure and ground state.", "The gap in r²SCAN is typically 20 to 30% too narrow, by our tests."], "values": {"electron_mass_mₑ": 0.48, "electron_masses_by_direction_mₑ": {"along c": 0.4, "along b": 0.47, "normal to the bc plane": 0.63}, "electron_density_of_states_mass_mₑ": 0.47, "effective_density_of_conduction_states_at_300_K_per_cm3": 8.2e+18, "conduction_bottom_at": "Γ", "distance_to_the_next_conduction_band_eV": 1.37, "hole_mass_mₑ": 3.3, "hole_masses_by_direction_mₑ": {"at 2° from a": 1.4, "along b": 7.3, "at 2° from the normal to the ab plane": 21}, "hole_density_of_states_mass_mₑ": 8.8, "effective_density_of_valence_states_at_300_K_per_cm3": 6.5e+20, "valence_top_at": "near k = (0, 1, 0.15)", "distance_to_the_next_valence_band_eV": 0.0}, "structure": {"cell": {"a": 7.354, "b": 11.377, "c": 4.992, "beta": 124.59}, "sites": [["Sr", "4e", 0, 0.1489, 0.25], ["Te", "4e", 0, 0.587, 0.25], ["O", "8f", 0.1561, 0.3039, 0.6868], ["O", "8f", 0.1932, 0.4603, 0.2066]], "relaxed_in": "r²SCAN", "starting_structure": "a calculated one from the Alexandria database"}, "ground_state": {"method": "r²SCAN", "program": "dft", "energy_above_hull_meV_per_atom": 80, "magnetic_order": "none"}, "notes_on_the_results": {"notes": ["The remaining notes are on the crystal's structure and ground state.", "The crystal lies 80 meV per atom above another structure of this formula, a measured one (COD 2020520) in space group Pbcn."]}, "run_times": {"this_property": ["r²SCAN single point with band energies, 2 runs (12 atoms, 48 k-points): 6 s (bands at 1 k-point) and 18 s (bands at 97 k-points) on 4 vCPUs (Intel Xeon).", "r²SCAN single point with band energies, 4 runs (12 atoms, 48 k-points): from 11 s to 15 s (both of those: bands at 320 k-points) on 16 vCPUs, summing to 53 s.", "BoltzTraP2, band interpolation and Boltzmann transport (12 atoms, 5 bands, 614 irreducible k-points): 8 s on 4 vCPUs (AMD EPYC).", "Together these used 16 vCPU-minutes."]}}